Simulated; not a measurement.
{"formula": "Sr2Pt3Sn4Ge", "space_group": "P-4m2", "property": "orbital make-up of the electronic states", "method": {"name": "r²SCAN, with Löwdin's projections of the states", "program": "our DFT code", "known_error": "In our tests on 61 crystals, our DFT code and VASP agreed within 0.05 eV on a centre and 1 point on a share nine times in ten, but another choice of orbitals often changes a share by 10 to 60% of itself, and typically moves a centre by 0.1 eV, or by 0.3 for an early metal's d and 0.7 for a metal's p."}, "notes": ["Our DFT code projects the states on free atoms' orbitals, made orthogonal by Löwdin's method, and our own script averages over energy, so counts and shares are approximate.", "A shell's centre is the mean energy of the middle 80% of its filled states, over all its element's atoms, and its marks are the means around their 10% and 90% points. Its count includes its share of the bonds, so a formally empty shell has one too.", "Energies are from the Fermi level, and states are counted down to −12 eV, or −17 for Sn 5s, Sn 5p, Ge 4s and Ge 4p. A shell may have gaps between its marks, so its centre is a mean and needn't be a level. Weight in a distant band can pull a mark far out, and the centre too.", "Densities of states are of both spins, and are converged to about 5%, except beside narrow peaks and in dips. Those at the Fermi level are averaged over about 0.1 eV, so beside a steep edge they take in its tail.", "The rest of the states lies in shells that aren't named, such as most elements' outer s, or in no orbital, as between the atoms. Most metals' empty p shells aren't projected on, so their neighbours' counts and shares take in part of that weight.", "The empty d shell of Sr is projected on for the shares, and not for the counts.", "The d shell of Sr is wide enough to take in part of the neighbours' states, so its weight at the Fermi level can be too high.", "These states are calculated without spin–orbit coupling, which would split Pt 5d and Sn 5p."], "structure": {"cell": {"a": 4.7, "c": 10.738}, "sites": [["Sr", "2g", 0, 0.5, 0.2456], ["Pt", "1a", 0, 0, 0], ["Pt", "2g", 0, 0.5, 0.6225], ["Sn", "1c", 0.5, 0.5, 0.5], ["Sn", "1d", 0, 0, 0.5], ["Sn", "2g", 0, 0.5, 0.8673], ["Ge", "1b", 0.5, 0.5, 0]], "relaxed_in": "r²SCAN", "starting_structure": "a calculated one from the Alexandria database"}, "values": {"filled_shells": {"Pt 5d": {"electrons_per_atom": 9.2, "centre_eV": -3.43, "lower_mark_eV": -4.9, "upper_mark_eV": -1.9}, "Sn 5s": {"electrons_per_atom": 1.5, "centre_eV": -7.71, "lower_mark_eV": -10.3, "upper_mark_eV": -2.1}, "Sn 5p": {"electrons_per_atom": 2.9, "centre_eV": -3.32, "lower_mark_eV": -6.9, "upper_mark_eV": -0.6}, "Ge 4s": {"electrons_per_atom": 1.6, "centre_eV": -8.23, "lower_mark_eV": -11.0, "upper_mark_eV": -1.9}, "Ge 4p": {"electrons_per_atom": 2.8, "centre_eV": -3.67, "lower_mark_eV": -8.2, "upper_mark_eV": -0.9}}, "states_at_the_fermi_level_per_eV_per_atom": 0.37, "mean_states_per_eV_per_atom_in_ranges_from_the_fermi_level": {"−1.5 to 0 eV": 0.45, "−0.3 to 0 eV": 0.37, "0 to 0.3 eV": 0.37, "0 to 1.5 eV": 0.33}, "shares_at_the_fermi_level_percent": {"Sn 5p": 41, "Sr 4d": 19, "Pt 5d": 16, "Ge 4p": 6, "Sn 5s": 5, "Ge 4s": 2, "the rest": 11}, "states_at_the_fermi_level_per_eV_per_atom_of_its_element": {"Sr 4d": 0.36, "Pt 5d": 0.2, "Sn 5s": 0.049, "Sn 5p": 0.38, "Ge 4s": 0.056, "Ge 4p": 0.24}}, "ground_state": {"method": "r²SCAN", "program": "our DFT code", "energy_above_hull_meV_per_atom": 43, "magnetic_order": "none"}, "notes_on_the_results": {"notes": ["Within 1.5 eV of the Fermi level the density of states, per eV and atom and averaged over about 0.1 eV, is highest (0.56) at −1.10 eV. Within 1.5 eV of the Fermi level it is lowest (0.27) at +1.35 eV."]}, "run_times": {"this_property": ["Our DFT code, r²SCAN single point with density of states, 2 runs (10 atoms, 256 k-points, 1,176-point k-mesh for the density of states): 36 to 40 s each on 16 vCPUs (AMD EPYC).", "Of these, the runs added for the analysis of the shells (methods run: r²SCAN) used 11 vCPU-minutes.", "Of these, the runs added for the analysis of the Fermi level (methods run: r²SCAN) used 9.6 vCPU-minutes.", "A calculation may also rest on runs that weren't added for it."]}}